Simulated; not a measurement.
{"formula": "CaV4O8", "space_group": "C2/m", "property": "band gap and magnetic moments under pressure", "method": {"name": "r²SCAN+U (U = 1 eV on V), from cells of slightly less and more volume with the shape and atoms relaxed, at 0 K", "program": "dft", "known_error": "In our tests of r²SCAN on nine mostly stiff crystals without moments, the gap's dE/d ln V was on average 1.0 eV from the measured one and its dE/dP 7 meV per GPa, though a soft crystal's error per GPa can be many times that, and those tests say nothing of a magnet's slopes."}, "notes": ["The remaining notes are on the crystal's structure and ground state.", "In our tests on oxides, the gap in r²SCAN with a U missed measured ones by 0.5 eV on average, and was about as often too wide as too narrow.", "r²SCAN+U can choose the wrong magnetic order, or give one to a crystal that really has none."], "caution": "The crystal's structure or ground state is in some doubt; see the notes after the results.", "values": {"gap_slope_with_pressure_meV_per_GPa": -27.2, "gap_slope_with_log_volume_eV": 2.21, "least_direct_gap_slope_with_log_volume_eV": 1.49, "log_moment_slope_with_log_volume": 0.03, "hydrostatic_bulk_modulus_GPa": 81.5}, "structure": {"cell": {"a": 10.045, "b": 5.923, "c": 7.488, "beta": 132.26}, "sites": [["Ca", "2a", 0, 0, 0], ["V", "4h", 0, 0.2411, 0.5], ["V", "4i", 0.2814, 0, 0.5439], ["O", "4i", 0.0074, 0, 0.326], ["O", "4i", 0.512, 0, 0.6908], ["O", "8j", 0.2341, 0.2408, 0.313]], "relaxed_in": "r²SCAN+U (U = 1 eV on V)", "starting_structure": "a calculated one from the Alexandria database"}, "ground_state": {"method": "r²SCAN+U", "program": "dft", "energy_above_hull_meV_per_atom": 90, "band_gap_eV": 0.5, "magnetic_order": "ferromagnetic", "kind_of_order_is_decided_in_this_method": false}, "notes_on_the_results": {"notes": ["With 2% less and more volume (steps of 0.02 in ln V), and the shape and atoms relaxed, in the same magnetic order, the pressure changes by +1.70 and −1.56 GPa, which is a bulk modulus of 81.5 GPa. Each 1% of volume changes a by 0.18%, b by 0.24% and c by 0.47%, and the angles too.", "The r²SCAN+U gap changes by −42 meV when squeezed and by +46 meV when stretched, so dE/d ln V is 2.21 eV and dE/dP is −27.2 meV per GPa.", "The least direct gap changes by −28 meV when squeezed and by +32 meV when stretched, so its dE/d ln V is 1.49 eV and its dE/dP is −18.3 meV per GPa.", "The integral of the spin density's size, which is 0.49 μB per atom, changes by −0.05% when squeezed and by +0.08% when stretched, so d ln m/d ln V is 0.03. The net moment doesn't change.", "The remaining notes are on the crystal's structure and ground state.", "The magnetic order is undecided, since the lowest states are too close to rank with confidence."]}, "run_times": {"this_property": ["r²SCAN+U relaxation in a fixed cell, 9 runs (13 atoms, 245 k-points, spin-polarised): from 15 s (1 step) to 51 s (6 steps) on 16 vCPUs (AMD EPYC), summing to 5.1 min.", "r²SCAN+U single point with band energies, 3 runs (13 atoms, 245 k-points, bands at 67 k-points, spin-polarised): 15 to 18 s each on 16 vCPUs (AMD EPYC), summing to 51 s.", "Together these used 95 vCPU-minutes."]}}